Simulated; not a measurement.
{"property": "core-level binding energies and their shifts (XPS)", "surface": "bare Mo(110)", "species": "What this step leaves on the surface.", "step": "Further dissociation, on bare Mo(110): first MoCl₅ dissociates at its bond to Cl; then the fragment gives Cl to the face; and in this step the fragment gives Cl to the face", "equation": "MoCl₃* → MoCl₂* + Cl*", "notation": "A star marks what is bound to the surface.", "molecules": ["MoCl₅, molybdenum pentachloride"], "structure_from": "r²SCAN+rVV10 in our DFT code relaxed it, after a search with a learned potential. Nothing here shows that the step occurs, and the product may have lower forms.", "series": ["Core levels after a step on several surfaces: first MoCl₅ dissociates at its bond to Cl; then the fragment gives Cl to the face; and in this step the fragment gives Cl to the face, changing the surface", "Core levels after a step on bare Mo(110): MoCl₅ loses one Cl after another, the first as it arrives from the gas, changing the number of ligands already lost"], "slab": "The slab was cut from the bulk crystal, with 4 atomic layers. The lowest 2 are held at the bulk's places. Here its cell has 65 Mo and 5 Cl in all, on 1.12 nm², which makes 0.89 of the added species per nm².", "definition": "A binding energy is the energy that takes one electron out of that atom's core shell, with the other electrons relaxed and the nuclei held, as in the main line of an X-ray photoelectron spectrum (XPS). It counts from the Fermi level. For a shift from a gas, the clean face's work function is added. A shift is this line less the other, so that a positive one is a higher binding energy. Its initial-state part is the change in the depth of the shell's Kohn–Sham level without a hole, and its final-state part is the rest, which is negative where the hole is better screened. Satellites, multiplets and vibrations are left out.", "method": "Plane-wave PAW DFT in VASP 6.6.1, in r²SCAN, RPBE and PBEsol, all on that one structure, with a cutoff of 450 eV, real-space projectors, Gaussian smearing of 0.15 eV, a Γ-centred 3×3 mesh, and the Coulomb kernel cut off across the vacuum. The PAW files are Mo_sv and Cl_GW. Each energy is the difference of two self-consistent total energies, with and without the hole (ΔSCF). The hole is spherical and has no spin, and the rest of the core is frozen. The runs have no spin. The electron goes to the Fermi level. Our own classical correction, for a charge and its mirror image with the calculated dipole, takes out the repulsion of the hole's periodic images. Charges are Bader's, from critic2, and count the hole's own. They're only a rough guide to a shift, since a hole makes its atom's basin swell, and the border between two atoms of one element moves easily. So a species' gain of Bader electrons overstates what the hole draws from the slab, most of all where its atom is bonded to the surface. A bond here is a distance within about 0.4 Å of the sum of two covalent radii.", "scale": "The calculation gives only differences, so each functional is made to match one measured line of each element, which no shift depends on: Mo 3d5/2 at 227.9 eV from the Fermi level in molybdenum (as given by the X-Ray Data Booklet); Cl 2p3/2 at 207.39 eV in HCl gas (as given by Beach, 1985).", "known_errors": "Our lab check was on faces of metals, clean and with atoms or small molecules. r²SCAN missed 19 measured shifts of the substrate's own top atoms by 0.07 eV on average, or 20% of their mean size (RPBE by 0.06 eV and PBEsol by 0.06 eV), and by 0.1 at most, and had the right sign in 15 of the 15 of 0.2 eV or more. It missed 34 binding energies by 0.20 eV on average, or 0.05% (RPBE by 0.26 eV and PBEsol by 0.27 eV), and by 0.7 at most. In a change of those from one species or surface to another it missed by 0.29 eV, or 23% of the changes' mean size. That met our own marks. It had no case like this one, with such a species on this sort of substrate, so these values' errors may be larger. A transition metal's own line in a compound is less sure: r²SCAN missed 6 measured shifts of Ti, Cr, Fe and Co between gases by 0.45 eV on average, or 18% (HSE06 by 0.30 eV). On the molecules by which we chose the PAW files, r²SCAN's shifts differed on average from those of all-electron PySCF, whose whole core relaxes, by 0.17 eV for Mo (3%; 4 molecules; 0.04 eV in the final-state part alone) and 0.09 eV for Cl (3%; 7 molecules; 0.03 eV in the final-state part alone). In tests on Al, Cu or Ru, a line moved by 0.02 eV on average and 0.07 at most with the holes twice as far apart, at the same coverage (6 holes, in PBEsol); by 0.01 eV on average and 0.02 at most with a finer k-mesh (6 holes, in PBEsol); by 0.04 eV on average and 0.14 at most with a cutoff of 600 eV and exact projectors (6 holes, in r²SCAN). At the top of a tall species the holes' distance moved one by 0.11 eV. No thicker slab of a metal was tested. No shift of a surface species from a free molecule was checked against measurements, and such a one also has the error of the face's vacuum level. The lines are for this coverage, and include the field of the species in the other cells. In three PBEsol tests outside metals, a quarter of the coverage moved a line by 0.14 to 0.37 eV, or 14 to 27% of the species' change to the vacuum level. A line also depends on its structure: bonds 0.02 Å shorter moved one molecule's Hf 4f by 0.22 eV.", "substrate": {"about": "Its own lines are of a hole in a supercell of 64 atoms of the bulk crystal, at the slab's calculated lattice. The scales' crystals have lattices of their own, so even a pure metal's line can differ a little from the one that sets its scale.", "binding_energy_eV": {"Mo 3d5/2": {"r²SCAN": 227.9, "RPBE": 227.9, "PBEsol": 227.9}}, "clean_face's_work_function_eV": {"r²SCAN": 4.63, "RPBE": 4.45, "PBEsol": 4.74}, "work_function_with_the_species_in_r²SCAN_eV": 4.37}, "lines": [{"line": "Mo 3d5/2", "atom": "Mo1", "which_is": "Mo in Cl2Mo, bonded to 2 Cl, and to 4 Mo of the surface", "atoms_like_it_with_itself": 1, "bond_lengths_ang": {"Cl": [2.4, 2.45], "surface Mo": [2.32, 2.47, 3.07, 3.23]}, "height_over_the_clean_face's_outermost_heavy_atom_ang": 1.9, "binding_energy_eV": {"r²SCAN": 227.42, "RPBE": 227.4, "PBEsol": 227.41}, "shifts": [{"from": "the substrate's own line", "eV": {"r²SCAN": -0.48, "RPBE": -0.49, "PBEsol": -0.48}, "initial-state_part_in_r²SCAN_eV": -0.28, "final-state_part_in_r²SCAN_eV": -0.2}, {"from": "free Mo(CO)6's Mo bonded to 6 C", "eV": {"r²SCAN": -2.8, "RPBE": -2.86, "PBEsol": -2.64}, "initial-state_part_in_r²SCAN_eV": 0.31, "final-state_part_in_r²SCAN_eV": -3.11}], "in_r²SCAN": {"bader_charge_without_and_with_the_hole_e": [0.49, 0.16], "species'_gain_of_bader_electrons_with_the_hole": 1.27, "correction_for_the_hole's_images_already_included_eV": 0.0}}, {"line": "Cl 2p3/2", "atom": "Cl2", "which_is": "Cl, bonded to 3 Mo of the surface", "atoms_like_it_with_itself": 3, "bond_lengths_ang": {"surface Mo": [2.5, 2.58, 2.58]}, "height_over_the_clean_face's_outermost_heavy_atom_ang": 1.9, "binding_energy_eV": {"r²SCAN": 199.34, "RPBE": 199.36, "PBEsol": 199.4}, "shifts": [{"from": "free HCl's Cl bonded to H", "eV": {"r²SCAN": -3.42, "RPBE": -3.58, "PBEsol": -3.25}, "initial-state_part_in_r²SCAN_eV": 0.94, "final-state_part_in_r²SCAN_eV": -4.36}], "in_r²SCAN": {"bader_charge_without_and_with_the_hole_e": [-0.64, -0.11], "species'_gain_of_bader_electrons_with_the_hole": 0.54, "range_of_the_like_atoms'_initial-state_shifts_from_this_one_eV": [-0.04, 0.08], "correction_for_the_hole's_images_already_included_eV": 0.0}}, {"line": "Cl 2p3/2", "atom": "Cl3", "which_is": "Cl in Cl2Mo, bonded to Mo, and to 2 Mo of the surface", "atoms_like_it_with_itself": 1, "bond_lengths_ang": {"Mo": [2.45], "surface Mo": [2.57, 2.69]}, "height_over_the_clean_face's_outermost_heavy_atom_ang": 2.3, "binding_energy_eV": {"r²SCAN": 199.5, "RPBE": 199.53, "PBEsol": 199.57}, "shifts": [{"from": "free HCl's Cl bonded to H", "eV": {"r²SCAN": -3.26, "RPBE": -3.42, "PBEsol": -3.08}, "initial-state_part_in_r²SCAN_eV": 0.99, "final-state_part_in_r²SCAN_eV": -4.25}], "in_r²SCAN": {"bader_charge_without_and_with_the_hole_e": [-0.66, -0.12], "species'_gain_of_bader_electrons_with_the_hole": 0.67, "correction_for_the_hole's_images_already_included_eV": -0.01}}, {"line": "Cl 2p3/2", "atom": "Cl4", "which_is": "Cl in Cl2Mo, bonded to Mo, and to Mo of the surface", "atoms_like_it_with_itself": 1, "bond_lengths_ang": {"Mo": [2.4], "surface Mo": [2.57]}, "height_over_the_clean_face's_outermost_heavy_atom_ang": 2.6, "binding_energy_eV": {"r²SCAN": 198.85, "RPBE": 198.88, "PBEsol": 198.9}, "shifts": [{"from": "free HCl's Cl bonded to H", "eV": {"r²SCAN": -3.91, "RPBE": -4.07, "PBEsol": -3.75}, "initial-state_part_in_r²SCAN_eV": 0.25, "final-state_part_in_r²SCAN_eV": -4.16}], "in_r²SCAN": {"bader_charge_without_and_with_the_hole_e": [-0.63, -0.07], "species'_gain_of_bader_electrons_with_the_hole": 0.7, "correction_for_the_hole's_images_already_included_eV": -0.01}}, {"line": "Mo 3d5/2", "atom": "Mo5", "which_is": "surface Mo bonded to 10 Mo, and to 2 Cl of the species", "atoms_like_it_with_itself": 1, "bond_lengths_ang": {"Mo": "2.70 to 3.18", "species Cl": [2.59, 2.62]}, "height_over_the_clean_face's_outermost_heavy_atom_ang": 0.1, "binding_energy_eV": {"r²SCAN": 227.84, "RPBE": 227.82, "PBEsol": 227.83}, "shifts": [{"from": "the substrate's own line", "eV": {"r²SCAN": -0.06, "RPBE": -0.08, "PBEsol": -0.07}, "initial-state_part_in_r²SCAN_eV": 0.14, "final-state_part_in_r²SCAN_eV": -0.2}], "in_r²SCAN": {"bader_charge_without_and_with_the_hole_e": [0.24, -0.17], "correction_for_the_hole's_images_already_included_eV": 0.0}}, {"line": "Mo 3d5/2", "atom": "Mo6", "which_is": "surface Mo bonded to 10 Mo, and to Cl and Mo of the species", "atoms_like_it_with_itself": 2, "bond_lengths_ang": {"Mo": "2.62 to 3.25", "species Cl": [2.57], "species Mo": [3.07]}, "height_over_the_clean_face's_outermost_heavy_atom_ang": 0.1, "binding_energy_eV": {"r²SCAN": 227.91, "RPBE": 227.89, "PBEsol": 227.89}, "shifts": [{"from": "the substrate's own line", "eV": {"r²SCAN": 0.02, "RPBE": -0.01, "PBEsol": 0.0}, "initial-state_part_in_r²SCAN_eV": 0.13, "final-state_part_in_r²SCAN_eV": -0.11}], "in_r²SCAN": {"bader_charge_without_and_with_the_hole_e": [0.18, -0.26], "correction_for_the_hole's_images_already_included_eV": 0.0}}, {"line": "Mo 3d5/2", "atom": "Mo7", "which_is": "surface Mo bonded to 10 Mo, and to Mo of the species", "atoms_like_it_with_itself": 2, "bond_lengths_ang": {"Mo": "2.61 to 3.25", "species Mo": [2.32]}, "height_over_the_clean_face's_outermost_heavy_atom_ang": -0.1, "binding_energy_eV": {"r²SCAN": 227.44, "RPBE": 227.45, "PBEsol": 227.44}, "shifts": [{"from": "the substrate's own line", "eV": {"r²SCAN": -0.45, "RPBE": -0.44, "PBEsol": -0.45}, "initial-state_part_in_r²SCAN_eV": -0.52, "final-state_part_in_r²SCAN_eV": 0.07}], "in_r²SCAN": {"bader_charge_without_and_with_the_hole_e": [0.0, -0.47], "range_of_the_like_atoms'_initial-state_shifts_from_this_one_eV": [0.0, 0.25], "correction_for_the_hole's_images_already_included_eV": 0.0}}, {"line": "Mo 3d5/2", "atom": "Mo8", "which_is": "surface Mo bonded to 10 Mo, and to Cl of the species", "atoms_like_it_with_itself": 8, "bond_lengths_ang": {"Mo": "2.65 to 3.15", "species Cl": [2.58]}, "height_over_the_clean_face's_outermost_heavy_atom_ang": 0.0, "binding_energy_eV": {"r²SCAN": 227.75, "RPBE": 227.73, "PBEsol": 227.74}, "shifts": [{"from": "the substrate's own line", "eV": {"r²SCAN": -0.15, "RPBE": -0.17, "PBEsol": -0.16}, "initial-state_part_in_r²SCAN_eV": 0.0, "final-state_part_in_r²SCAN_eV": -0.15}], "in_r²SCAN": {"bader_charge_without_and_with_the_hole_e": [0.14, -0.28], "range_of_the_like_atoms'_initial-state_shifts_from_this_one_eV": [-0.05, 0.06], "correction_for_the_hole's_images_already_included_eV": 0.0}}], "agreement_of_the_functionals": {"shifts_whose_sign_they_agree_on": 7, "shifts_whose_sign_they_disagree_on": 0, "other_shifts_within_0.1_eV_of_zero_in_one_or_more": 2, "their_mean_span": "0.14 eV, or 9% of the shifts' mean size"}, "clean_face's_top_atoms'_binding_energies_in_r²SCAN_eV": ["Mo bonded to 10 Mo, 0.0 Å deep: 227.71", "Mo bonded to 14 Mo, 2.1 Å deep: 228.03"], "structure": {"about": "In Å, with z along the outward normal. The atoms with lines are numbered, and the rest of the species and the slab's nearest atoms follow.", "cell_ang": [[10.891, 0.0, 0.0], [-3.63, 10.268, 0.0], [0.0, 0.0, 20.0]], "atoms": ["Mo1 0.00 0.00 0.00", "Cl2 -3.03 -4.55 0.04", "Cl3 2.39 0.26 0.42", "Cl4 -2.16 -0.73 0.76", "Mo5 -1.59 4.04 -1.76", "Mo6 2.01 1.48 -1.80", "Mo7 0.23 -1.24 -1.95", "Mo8 -3.39 -6.25 -1.87", "Cl -3.16 3.12 0.12", "Cl 0.01 4.95 0.06", "Mo -0.64 1.49 -1.86", "Mo -4.32 4.03 -1.86", "Mo 1.21 3.96 -1.90", "Mo -4.34 -3.61 -1.88", "Mo 0.19 6.64 -1.84", "Mo -2.51 -1.01 -1.76", "Mo -3.37 1.47 -1.84", "Mo -1.54 -3.71 -1.89", "Mo 1.10 -3.69 -1.88", "Mo -0.70 -2.42 -4.09", "Mo -2.50 -4.97 -4.01", "Mo -4.30 -7.53 -4.06", "Mo 3.02 -1.15 -1.79", "Mo 1.15 0.21 -4.03", "Mo -2.49 -8.79 -1.93", "Mo -2.50 2.73 -4.02", "Mo -0.65 5.32 -4.02", "Mo 2.06 -2.39 -4.02", "Mo -1.58 -7.53 -4.00", "Mo -1.58 0.16 -4.02", "Mo -5.21 -4.94 -3.99", "Mo -3.38 5.30 -4.01", "Mo 0.24 2.78 -4.04", "Mo 3.85 0.18 -4.00"]}, "run_times": ["the ground state of a slab in VASP, in PBEsol and then RPBE and then r²SCAN (70 atoms): 2,403 s on 16 vCPUs (AMD EPYC).", "a core hole of a slab in VASP, in PBEsol and then RPBE and then r²SCAN, 8 runs (70 atoms): 2,481 to 6,037 s each on 16 vCPUs (AMD EPYC, Intel Xeon)."]}